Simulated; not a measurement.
{"formula": "Mn3Co8Si5", "space_group": "Pm-3m", "property": "magnetic ground state among collinear orders", "method": {"name": "r²SCAN", "program": "dft", "known_error": "On metals of V to Ni other than oxides and halides in our tests, it told rightly whether a magnet has a net moment or is an antiferromagnet in 82 of 96, made strong magnets' net moments 14% too large on average, and gave moments to 13 of 22 that have no magnetic order. Its competing phases and elements may have used one too. Put on one zero, their energies agreed within 0.13 meV per atom in nine of ten, but about one magnetic run in fifty ended in another state."}, "notes": ["The moments are spins alone, and a site's is that within a sphere whose radius is about 0.4 of its atom's shortest bond.", "A label such as Si1 counts that element's sites, in the structure's order.", "The polarisation is averaged over about 0.1 eV.", "r²SCAN puts the magnetic metals Cr, Fe and Co too low in energy beside many of their compounds, so one that has been made can seem unstable, most of all where that element is among its competing phases.", "r²SCAN can give a metal moments that are too large, or that the real one lacks, and can choose the wrong order."], "caution": "Some of these results are doubtful; see the notes after them.", "structure": {"cell": {"a": 5.571}, "sites": [["Mn", "3c", 0, 0.5, 0.5], ["Co", "8g", 0.2446, 0.2446, 0.2446], ["Si", "1a", 0, 0, 0], ["Si", "1b", 0.5, 0.5, 0.5], ["Si", "3d", 0.5, 0, 0]], "relaxed_in": "r²SCAN", "starting_structure": "a calculated one, made by putting other elements into a structure from the Materials Project or the Crystallography Open Database and relaxing it with the learned potential PET-OMat"}, "values": {"magnetic_order": "ferromagnetic", "kind_of_order_is_decided_in_this_method": true, "net_moment_μB_per_formula_unit": 17.0, "magnetisation_T": 1.15, "site_moments_μB": {"Mn": 3.19, "Co": 1.05, "Si1": -0.07, "Si2": -0.07, "Si3": -0.05}, "spin_polarisation_at_fermi_level_percent": 100, "whole_band_gap_of_the_insulating_spin_eV": 1.37, "list_of_orders": [{"order": "parallel spins", "energy_meV_per_magnetic_atom": 0}, {"order": "spins opposed in 1/6 of the Co–Mn pairs at 2.43 Å and 1/3 of the Co–Co pairs at 2.73 Å", "energy_meV_per_magnetic_atom": 95}, {"order": "spins opposed in 1/3 of the Co–Mn pairs at 2.43 Å and none of the Co–Co pairs at 2.73 Å", "energy_meV_per_magnetic_atom": 131}]}, "ground_state": {"method": "r²SCAN", "program": "dft", "energy_above_hull_meV_per_atom": 5}, "notes_on_the_results": {"notes": ["By their coarse meshes of k-points, the list's energies can be several meV off.", "This is the lowest state found from ten collinear starts. The list's distances and energies, per Mn or Co atom, are from rougher runs with fewer k-points, on the structure relaxed from parallel spins. With the two compared states relaxed and with the full k-points, the best other state lies 90 meV per Mn or Co atom higher. The list leaves out further states, from +196 up.", "It is a half-metal, with its gap in the minority spin."]}}